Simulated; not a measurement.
{"formula": "YInO3", "space_group": "P6_3cm", "property": "core-level binding energy in X-ray photoemission", "of": {"line": "O 1s"}, "method": {"name": "HSE06 without the valence electrons' spin–orbit coupling, with a core electron taken out of one atom in a supercell of 90 atoms, and the valence electrons relaxed (ΔSCF)", "program": "dft", "known_error": "In our tests without moments, this calculation in HSE06 missed 25 measured lines of B to Ti by 0.45 eV on average, mostly on the low side."}, "notes": ["The hole leaves the supercell charged. The DFT code adds 0.47 eV for its periodic images, with the electrons' permittivity of 4.0 to 4.1 that it gives in r²SCAN.", "Counted from the valence band's top, an energy tells as much of that top as of the atom's charge, and a spectrum that is counted from the Fermi level would lie higher.", "The sites of O are numbered as the structure lists them, and a value without a site is the mean over its atoms.", "The energies are the calculation's own, with no measured line to set their scale. In the supercell, the DFT code's search for a lower state of the electrons was off. Satellites, vibrations and surfaces are left out.", "The remaining notes are on the crystal's structure and ground state.", "The gap in r²SCAN is typically 20 to 30% too narrow, by our tests."], "caution": "The crystal's structure or ground state is in some doubt; see the notes after the results.", "values": {"binding_energy_from_the_valence_band_top_eV": 526.37, "binding_energy_from_the_valence_band_top_by_site_eV": {"O1": 527.0, "O2": 526.9, "O3": 526.07, "O4": 526.11}, "counted_from": "the valence band's top"}, "structure": {"cell": {"a": 6.288, "c": 12.27}, "sites": [["Y", "2a", 0, 0, 0], ["Y", "4b", "1/3", "2/3", 0.0356], ["In", "6c", 0.3334, 0, 0.2702], ["O", "2a", 0, 0, 0.3022], ["O", "4b", "1/3", "2/3", 0.2422], ["O", "6c", 0.3059, 0, 0.0991], ["O", "6c", 0.3622, 0, 0.4397]], "relaxed_in": "r²SCAN", "starting_structure": "a measured one from the Crystallography Open Database"}, "ground_state": {"method": "r²SCAN", "program": "dft", "energy_above_hull_meV_per_atom": 4, "magnetic_order": "none"}, "notes_on_the_results": {"notes": ["The same calculation in plain r²SCAN gives a mean of 527.73 eV. Part of that difference is the core's own, and alike in all of the element's crystals.", "The remaining notes are on the crystal's structure and ground state.", "Learned potentials relaxed some other structures of this formula and put them higher, and DFT didn't calculate them, so one may still be lower."]}, "run_times": {"this_property": ["HSE06 single point (30 atoms, 24 k-points): 29 s on 16 vCPUs (AMD EPYC).", "r²SCAN DFPT permittivity and Born charges with their ground state (30 atoms, 75 k-points, further k-points of its own for the field's response): 22 s on 16 vCPUs (AMD EPYC).", "pydefect, image-charge correction: 1 s on 4 vCPUs (AMD EPYC).", "HSE06 ΔSCF core-level binding energy from a ground state and a spin-polarised core-hole run, 4 runs (90 atoms, 2×2×2 k-mesh): 15 to 52 min each on 32 vCPUs, summing to 1.8 h.", "r²SCAN single point (30 atoms, 24 k-points): 27 s on 4 vCPUs (Intel Xeon).", "r²SCAN ΔSCF core-level binding energy from a ground state and a spin-polarised core-hole run, 4 runs (90 atoms, 2×2×2 k-mesh): 60 s to 1.9 min each on 16 vCPUs, summing to 6.5 min.", "Together these used 61 vCPU-hours."]}}